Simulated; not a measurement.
{"formula": "C14H22O2", "space_group": "P2_1", "property": "refractive index and optical absorption", "method": {"name": "r²SCAN+rVV10 by independent particles, moved to HSE06's gap, without excitons, local fields, phonons or spin–orbit coupling", "program": "dft", "known_error": "In our tests on three crystals of molecules or rare-gas atoms the refractive index was 6 to 9% too high, partly because their relaxed cells are denser than the measured ones."}, "notes": ["The onsets rest on HSE06's gap, which is too narrow in such crystals, and leave out excitons, which lower a real edge and so take back much of that error, or reverse it. In our two tests, that gap lay 0.3 and 0.4 eV above the measured edge of absorption.", "Coordinates of k are in the reciprocal axes of the conventional cell.", "The remaining notes are on the crystal's structure and ground state.", "In a crystal of molecules, the gap in r²SCAN+rVV10 was typically 35 to 45% narrower than by G₀W₀ in our tests."], "caution": "Some of these results are doubtful; see the notes after them.", "values": {"refractive_index_at_long_wavelengths": 1.62, "electronic_permittivity": 2.64, "refractive_index_at_589_nm": 1.64, "refractive_index_at_589_nm_by_polarisation": {"at 35° from c": 1.62, "along b": 1.63, "at 20° from a": 1.66}, "birefringence_at_long_wavelengths": 0.036, "birefringence_at_589_nm": 0.038, "abbe_number": 67, "onset_of_direct_absorption_at_1_per_μm_eV": 6.36, "onset_above_band_gap_eV": 0.86, "onset_of_direct_absorption_at_10_per_μm_eV": 7.42, "direct_absorption_at_589_nm_per_μm": 0, "efficiency_of_an_ideal_solar_cell_0.5_μm_thick_by_direct_absorption_percent": 0.0}, "structure": {"cell": {"a": 9.482, "b": 6.288, "c": 9.881, "beta": 104.9}, "sites": [["C", "2a", 0.0252, 0, 0.2845], ["C", "2a", 0.0242, 0.9318, 0.8384], ["C", "2a", 0.1262, 0.6007, 0.7532], ["C", "2a", 0.1301, 0.338, 0.2102], ["C", "2a", 0.1352, 0.754, 0.876], ["C", "2a", 0.1445, 0.1698, 0.3259], ["C", "2a", 0.1579, 0.7122, 0.6264], ["C", "2a", 0.2446, 0.5132, 0.2577], ["C", "2a", 0.2534, 0.4504, 0.8168], ["C", "2a", 0.2971, 0.0732, 0.3606], ["C", "2a", 0.2973, 0.8078, 0.9263], ["C", "2a", 0.3746, 0.5991, 0.9026], ["C", "2a", 0.397, 0.4283, 0.3103], ["C", "2a", 0.4154, 0.2429, 0.4091], ["H", "2a", 0.0307, 0.0362, 0.9286], ["H", "2a", 0.0358, 0.8845, 0.3692], ["H", "2a", 0.0406, 0.9124, 0.193], ["H", "2a", 0.0473, 0.0326, 0.7561], ["H", "2a", 0.0859, 0.8474, 0.5917], ["H", "2a", 0.1064, 0.6584, 0.9584], ["H", "2a", 0.1329, 0.25, 0.4213], ["H", "2a", 0.1535, 0.2569, 0.1194], ["H", "2a", 0.1426, 0.5997, 0.5397], ["H", "2a", 0.2192, 0.5988, 0.3455], ["H", "2a", 0.2183, 0.3398, 0.8883], ["H", "2a", 0.243, 0.6293, 0.1752], ["H", "2a", 0.2697, 0.7715, 0.6496], ["H", "2a", 0.3078, 0.9547, 0.4436], ["H", "2a", 0.3144, -0.0094, 0.2684], ["H", "2a", 0.3245, 0.9367, 0.8634], ["H", "2a", 0.3287, 0.8599, 0.0356], ["H", "2a", 0.3708, 0.2343, 0.7489], ["H", "2a", 0.4052, 0.3062, 0.5099], ["H", "2a", 0.4317, 0.5251, 1.0014], ["H", "2a", 0.455, 0.6282, 0.8428], ["H", "2a", 0.4747, 0.6784, 0.5758], ["O", "2a", 0.2927, 0.333, 0.7094], ["O", "2a", 0.5004, 0.508, 0.2766]], "relaxed_in": "r²SCAN+rVV10", "starting_structure": "a measured one from the Crystallography Open Database"}, "ground_state": {"method": "r²SCAN+rVV10", "program": "dft", "energy_above_hull_meV_per_atom": 96, "magnetic_order": "none"}, "notes_on_the_results": {"notes": ["Every transition is moved up by 1.36 eV, which makes the least direct gap 5.51 eV, as in HSE06. That is also its band gap, to within 0.02 eV.", "The transition across r²SCAN+rVV10's least direct gap, at the zone-boundary point k = (0, 0, 0.5), is forbidden or nearly so: its Kane energy 2|p|²/m is under 0.01 eV. The first transition at that point whose mean Kane energy is 1 eV or more lies 2.71 eV higher.", "Direct absorption that is under 1 per μm, but can still matter in a thick piece, begins at the least direct gap of 5.51 eV.", "Some polarisation reaches 1 per μm at 5.74 eV, but from 6.00 to 6.33 eV none does, and only at 6.42 eV do they all. The first polarisation lies at 38° from a and the last perpendicular to the ab plane, 53° apart. In between, the strongest absorption falls back to 0.00 per μm, at 6.18 eV.", "A weaker band lies below the main absorption, and the onset at 1 per μm may be either's.", "The remaining notes are on the crystal's structure and ground state.", "Its volume ends 5% smaller than in the measured structure from which it began. The calculation leaves out thermal and zero-point expansion."]}, "run_times": {"this_property": ["HSE06 single point with band energies (76 atoms, 12 k-points, bands at 6 k-points): 56 s on 16 vCPUs (Intel Xeon).", "r²SCAN+rVV10 single point with independent-particle optics (76 atoms, 32 k-points, 16-point k-mesh for the optics, 247 bands, k·p interpolation between the k-points): 62 s on 16 vCPUs (Intel Xeon).", "r²SCAN+rVV10 single point with independent-particle optics (76 atoms, 32 k-points, 1 k-point for the optics, 105 empty bands): 73 s on 16 vCPUs (Intel Xeon).", "Together these used 51 vCPU-minutes."]}}